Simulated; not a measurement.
{"formula": "Y2Ni3CuGa4", "space_group": "P-4m2", "property": "orbital make-up of the electronic states", "method": {"name": "r²SCAN, with Löwdin's projections of the states", "program": "our DFT code", "known_error": "In our tests on 61 crystals, our DFT code and VASP agreed within 0.05 eV on a centre and 1 point on a share nine times in ten, but another choice of orbitals often changes a share by 10 to 60% of itself, and typically moves a centre by 0.1 eV, or by 0.3 for an early metal's d and 0.7 for a metal's p."}, "notes": ["Our DFT code projects the states on free atoms' orbitals, made orthogonal by Löwdin's method, and our own script averages over energy, so counts and shares are approximate.", "A shell's centre is the mean energy of the middle 80% of its filled states, over all its element's atoms, and its marks are the means around their 10% and 90% points. Its count includes its share of the bonds, so a formally empty shell has one too.", "Energies are from the Fermi level, and states are counted down to −12 eV, or −17 for Y 4d, Ga 4s and Ga 4p. A shell may have gaps between its marks, so its centre is a mean and needn't be a level. Weight in a distant band can pull a mark far out, and the centre too.", "Densities of states are of both spins, and are converged to about 5%, except beside narrow peaks and in dips. Those at the Fermi level are averaged over about 0.1 eV, so beside a steep edge they take in its tail.", "The rest of the states lies in shells that aren't named, such as most elements' outer s, or in no orbital, as between the atoms. Most metals' empty p shells aren't projected on, so their neighbours' counts and shares take in part of that weight.", "The d shell of Y is wide enough to take in part of the neighbours' states, so its weight in the filled states and at the Fermi level can be too high."], "values": {"filled_shells": {"Y 4d": {"electrons_per_atom": 2.0, "centre_eV": -2.5, "lower_mark_eV": -6.9, "upper_mark_eV": -0.3}, "Ni 3d": {"electrons_per_atom": 8.9, "centre_eV": -1.86, "lower_mark_eV": -3.0, "upper_mark_eV": -0.9}, "Cu 3d": {"electrons_per_atom": 9.7, "centre_eV": -3.46, "lower_mark_eV": -4.2, "upper_mark_eV": -2.4}, "Ga 4s": {"electrons_per_atom": 1.2, "centre_eV": -6.79, "lower_mark_eV": -9.0, "upper_mark_eV": -2.7}, "Ga 4p": {"electrons_per_atom": 2.5, "centre_eV": -2.89, "lower_mark_eV": -6.4, "upper_mark_eV": -0.5}}, "states_at_the_fermi_level_per_eV_per_atom": 0.63, "mean_states_per_eV_per_atom_in_ranges_from_the_fermi_level": {"−1.5 to 0 eV": 0.74, "−0.3 to 0 eV": 0.68, "0 to 0.3 eV": 0.59, "0 to 1.5 eV": 0.42}, "shares_at_the_fermi_level_percent": {"Ga 4p": 31, "Ni 3d": 30, "Y 4d": 26, "Ga 4s": 3, "Cu 3d": 2, "the rest": 7}, "states_at_the_fermi_level_per_eV_per_atom_of_its_element": {"Y 4d": 0.83, "Ni 3d": 0.63, "Cu 3d": 0.14, "Ga 4s": 0.049, "Ga 4p": 0.49}}, "structure": {"cell": {"a": 4.087, "c": 9.699}, "sites": [["Y", "2g", 0, 0.5, 0.2502], ["Ni", "1a", 0, 0, 0], ["Ni", "2g", 0, 0.5, 0.6302], ["Cu", "1b", 0.5, 0.5, 0], ["Ga", "1c", 0.5, 0.5, 0.5], ["Ga", "1d", 0, 0, 0.5], ["Ga", "2g", 0, 0.5, 0.8702]], "relaxed_in": "r²SCAN", "starting_structure": "a calculated one from the Alexandria database"}, "ground_state": {"method": "r²SCAN", "program": "our DFT code", "energy_above_hull_meV_per_atom": 27, "magnetic_order": "none"}, "notes_on_the_results": {"notes": ["Within 1.5 eV of the Fermi level the density of states, per eV and atom and averaged over about 0.1 eV, is highest (1.83) at the lower end of that range. Within 1.5 eV of the Fermi level it is lowest (0.32) at the upper end of that range."]}, "run_times": {"this_property": ["Our DFT code, r²SCAN single point with density of states (10 atoms, 324 k-points, 1,792-point k-mesh for the density of states): 37 s on 16 vCPUs (AMD EPYC)."]}}